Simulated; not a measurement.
{"property": "adsorption energy", "adsorbate": "butane", "adsorbate_name": "butane", "adsorbate_formula": "C4H10", "surface": "α-cristobalite SiO₂(101) with 4.9 single silanols per nm²", "series": ["Adsorption of butyl compounds, BuX, on α-cristobalite SiO₂(101) with 4.9 single silanols per nm², changing the head group X", "Adsorption of the straight alkanes on α-cristobalite SiO₂(101) with 4.9 single silanols per nm², changing the chain's length", "Adsorption of butane on the metals, nitrides and oxides that meet in selective deposition, changing the surface"], "definition": "The energy of the slab with one adsorbate, less those of the relaxed clean slab and the free adsorbate, so that a negative one means binding. It has no zero-point, thermal or spin–orbit term.", "method": "Plane-wave PAW DFT, with a dipole correction and Gaussian smearing of 0.01 eV, extrapolated to none. r²SCAN+rVV10 relaxed the slabs at a cutoff of 570 eV with the Γ point. rev-vdW-DF2, RPBE-D3, HSE06-D3 and ωB97M-V are self-consistent single points on those structures, at 510 eV (570 for ωB97M-V). D3 is the dftd3 library's, with zero damping for RPBE and Becke–Johnson damping for HSE06. The free adsorbate is in a box, at Γ, relaxed from a conformer that the learned potential OrbMol chose. The DFT code's cutoffs are the middle of a smooth edge, and its single points have its search for lower electronic states. The slab's runs have no spin, and that with the adsorbate was tested for a magnetic state.", "slab": "The slab was cut from the bulk crystal, with two sheets of tetrahedra. Its lowest layers are held at the bulk's places, and their cut bonds are capped with H. Its top was annealed with the learned potential PET-MAD-S 1.6, and r²SCAN+rVV10 then chose among several forms. Its cell has 64 O, 32 Si and 16 H, and one adsorbate on one side, which is 0.61 per nm².", "search": "The learned potential PET-MAD with D3 and another learned potential proposed poses from 240 starts and 48 further moves. DFT took a few steps in 10 trials, and went on to relax 4. The search was for the whole molecule, and didn't look for its reactions, whose products may lie much lower. Starts were put in contact, so a barrier may lie between the gas and a structure here.", "known_errors": "Against 14 measured energies of small molecules on hydroxylated silica, r²SCAN+rVV10 failed our check. It missed them by 0.51 eV on average (95% of their mean), mostly binding too strongly, and changes between like cases by 0.30 eV (326%). The other methods' errors in the energies were 83% in rev-vdW-DF2, 78% in RPBE-D3, 101% in HSE06-D3 and 93% in ωB97M-V. All but one of those cases set a powder against the best site of a small patch of glass, which has deep hollows and strained Si. They leave out additions across a Si–O bond, by a rule made after the first results. On quartz, the one crystal, r²SCAN+rVV10's error was 5%. In 76 adsorptions of molecules on silicon and, less often, its oxide and nitride, mostly weak ones, the mean differences from our values corrected to CCSD(T) were 8% (0.05 eV) for r²SCAN+rVV10, 10% for rev-vdW-DF2, 12% for ωB97M-V, 15% for RPBE-D3 and 17% for HSE06-D3. In 70 random cases, two searches that were at least as thorough as this one differed by over 0.05 eV in five (by up to 1.2 eV, or about 50%), and in a sixth only one of them found a minimum with the molecule whole. So a lower structure is missed in a few per cent or more. In 25 cases, 1.3 to 2 times the area moved the energy by 0.02 eV on average (1%), and 0.19 at most. In 27 cases on nine crystalline faces, a slab half as thick again moved it by 0.01 eV on average (1%) and 0.08 at most, but on rutile TiO₂(110) the thickness moved it by up to 0.3 eV (12%).", "adsorption_energy_eV": {"r²SCAN+rVV10": -0.37, "rev-vdW-DF2": -0.31, "RPBE-D3": -0.34, "HSE06-D3": -0.39, "ωB97M-V": -0.39}, "agreement": "The 5 functionals agree on the sign. They span 0.08 eV, or 22% of r²SCAN+rVV10's value.", "in_r²SCAN+rVV10": {"geometry": {"about": "A bond here is a distance within 0.4 Å of the sum of two covalent radii, or 0.3 Å with H.", "binding": "No atom of it is within bonding distance of the surface, and it has no ordinary hydrogen bond.", "pair_that_comes_nearest_to_a_bond_ang": {"adsorbate H to surface H": 2.22}, "height_of_its_lowest_C_over_the_outermost_O_ang": 1.48, "largest_move_in_the_slab_but_for_H_ang": {"O": 0.1}, "shortest_distance_to_its_periodic_images_ang": 7.51}, "parts_of_the_energy_eV": {"straining_the_slab": 0.01, "straining_the_adsorbate": 0.0, "joining_the_two_in_those_shapes": -0.38}, "rVV10's_term_within_the_whole_eV": -0.25, "bader_charges_e": {"net_on_the_adsorbate's_atoms": 0.01}, "dipole_of_the_free_adsorbate_debye": 0.0, "shift_of_the_vacuum_level_on_adsorption_eV": -0.08, "structure": {"about": "In Å, from the slab's nearest atom, with z along the outward normal.", "cell_ang": [[12.857, 0.0, 0.0], [-2.052, 12.692, 0.0], [0.0, 0.0, 29.0]], "adsorbate": ["C 6.20 0.70 1.30", "C 4.81 0.15 1.62", "C 3.69 1.02 1.07", "C 2.30 0.51 1.44", "H 6.33 1.69 1.73", "H 6.35 0.78 0.22", "H 6.99 0.06 1.69", "H 4.71 -0.86 1.22", "H 4.70 0.06 2.70", "H 3.78 1.08 -0.02", "H 3.81 2.04 1.43", "H 2.13 -0.49 1.01", "H 1.53 1.19 1.08", "H 2.19 0.42 2.52"], "nearest_atoms_of_the_slab": ["H 0.00 0.00 0.00", "O -0.61 0.63 -0.40", "O 5.94 1.46 -2.32", "H 6.25 3.45 -0.38", "O 3.57 2.46 -2.43", "O 3.17 -2.64 -0.42", "O 4.78 -0.90 -1.74", "O 9.12 0.33 -0.73", "O 5.36 3.54 -0.75", "O 1.05 2.30 -1.73", "H 0.84 -2.91 -0.37", "Si 5.83 -0.11 -2.68", "Si 5.12 2.84 -2.20", "O 7.30 -0.71 -2.40", "O 2.18 -1.03 -2.17", "H 3.54 -3.52 -0.28", "H 8.94 2.84 -0.25", "Si -0.23 1.31 -1.82", "Si 3.51 -1.90 -1.83", "Si 8.86 -0.35 -2.19", "O 8.55 3.71 -0.42", "O -0.07 -2.91 -0.69", "H 10.03 0.28 -0.40", "Si 2.10 3.07 -2.68"]}}, "orbital_levels_from_the_vacuum_eV": {"about": "A thin slab's edges differ from a thick crystal's, and may be those of either face. An empty level within 1.2 eV of the vacuum is left out.", "r²SCAN+rVV10": {"clean_slab_over_the_whole_zone": {"highest_filled": -8.31, "lowest_empty": -1.59}, "free_adsorbate": {"highest_filled": -7.85}, "with_the_adsorbate_on_the_mesh": {"highest_filled": -7.81, "lowest_empty": -1.49, "shares_of_those_on_the_adsorbate": [0.95, 0.05]}}, "HSE06": {"clean_slab_over_the_whole_zone": {"highest_filled": -9.17, "lowest_empty": -1.4}, "free_adsorbate": {"highest_filled": -8.58}, "with_the_adsorbate_on_the_mesh": {"highest_filled": -8.51, "lowest_empty": -1.28, "shares_of_those_on_the_adsorbate": [0.96, 0.09]}}}, "runs_below": "They are those on the slab with its adsorbate, and any that ran out of memory. The references' had like inputs, and are left out with their warnings. The first steps were stopped after six on purpose, which the DFT code can call a failure.", "run_times": ["relaxations with a learned potential, and not DFT (126 atoms): 29 s on one shared H100.", "search for poses with the learned potential PET-MAD-S 1.6.0 and D3 (126 atoms): 982 s on 16 vCPUs (AMD EPYC).", "r²SCAN+rVV10 first steps from several poses in the DFT code, 3 runs (126 atoms): 240 to 479 s each on 8 vCPUs (AMD EPYC).", "r²SCAN+rVV10 relaxation, 4 runs (126 atoms): 42 to 263 s each on 8 vCPUs (AMD EPYC, Intel Xeon).", "r²SCAN+rVV10 single point, 2 runs (126 atoms): 118 to 181 s each on 8 vCPUs (AMD EPYC).", "rev-vdW-DF2 and RPBE single points (126 atoms): 53 s on 8 vCPUs (AMD EPYC).", "HSE06 single point (126 atoms): 13 s on one H200.", "ωB97M-V single point (126 atoms): 19 s on one H200."]}